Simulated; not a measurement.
{"formula": "Ba2Pt3AgGa4", "space_group": "P-4m2", "property": "Bader charges", "method": {"name": "r²SCAN, with Bader's analysis of the density", "program": "our DFT code", "known_error": "In our tests on over 100 crystals, our DFT code's and VASP's mean charges of an element differed by 0.01 e in the median, and by about 0.3 e at most, in perchlorates, where our DFT code's match a calculation with all the electrons."}, "notes": ["Sites are numbered by element in the order of the structure's list, and are given only where an element's atoms differ by 0.05 e or more.", "A Bader charge is not an oxidation state: in a salt it's usually smaller, and in an alloy it also counts how the atoms share the space.", "Our own script averages the atoms' charges, and gives any maximum of the density on a bond between two like atoms of a non-metal or metalloid to those atoms.", "Electrons between the atoms, as in an electride, count as an atom's unless the density has a maximum there.", "The values leave out spin–orbit coupling."], "values": {"mean_charges_e": {"Ba": 1.3, "Pt": -1.25, "Ag": -0.36, "Ga": 0.38}, "charges_of_unlike_sites_e": {"Pt1": -1.1, "Pt2": -1.32, "Ga1": 0.46, "Ga2": 0.46, "Ga3": 0.3}, "mean_basin_volumes_Å3": {"Ba": 24.4, "Pt": 26.8, "Ag": 20.9, "Ga": 16.1}}, "structure": {"cell": {"a": 4.556, "c": 10.346}, "sites": [["Ba", "2g", 0, 0.5, 0.2504], ["Pt", "1a", 0, 0, 0], ["Pt", "2g", 0, 0.5, 0.6218], ["Ag", "1b", 0.5, 0.5, 0], ["Ga", "1c", 0.5, 0.5, 0.5], ["Ga", "1d", 0, 0, 0.5], ["Ga", "2g", 0, 0.5, 0.8766]], "relaxed_in": "r²SCAN", "starting_structure": "a calculated one from the Alexandria database"}, "ground_state": {"method": "r²SCAN", "program": "our DFT code", "energy_above_hull_meV_per_atom": 39, "magnetic_order": "none"}, "run_times": {"this_property": ["Our DFT code, r²SCAN single point with Bader charges (10 atoms, 432 k-points): 40 s on 4 vCPUs (AMD EPYC)."]}}